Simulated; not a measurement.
{"formula": "YbCoH4", "space_group": "Cmcm", "property": "band gap", "method": {"name": "HSE06, without phonons or spin–orbit coupling", "program": "dft", "known_error": "In our tests HSE06 and r²SCAN disagreed on which magnets are half-metals, as on Co₂MnSi and Co₂FeSi, and we have no test of one spin's gap against measurement."}, "notes": ["The run keeps the crystal's symmetry, so it could miss a gap that needs orbitals or charges to order.", "HSE06 exaggerates a metal's splitting of the spins, and can make a half-metal of one that really has no such gap, or no moments.", "The remaining notes are on the crystal's structure and ground state.", "r²SCAN binds trivalent Yb too weakly, by about 0.6 eV for each Yb atom beyond its usual error, and divalent YbCl₂ by 0.4, in our tests against measurement. It also puts Yb's filled 4f levels too high, which narrows the gap of a compound of divalent Yb or closes it.", "r²SCAN can give a metal moments that are too large, or that the real one lacks, and can choose the wrong order."], "caution": "The crystal's structure or ground state is in some doubt; see the notes after the results.", "values": {"band_gap_eV": 0.0, "gap_of_one_spin_eV": 4.26}, "structure": {"cell": {"a": 3.54, "b": 11.654, "c": 4.761}, "sites": [["Yb", "4c", 0, 0.3659, 0.25], ["Co", "4c", 0, 0.0946, 0.25], ["H", "4a", 0, 0, 0], ["H", "4c", 0, 0.5845, 0.25], ["H", "8f", 0, 0.1904, 0.0099]], "relaxed_in": "r²SCAN", "starting_structure": "a guess, made by putting other elements into another crystal's structure, and relaxing or resizing it with learned potentials"}, "ground_state": {"method": "r²SCAN", "program": "dft", "energy_above_hull_meV_per_atom": 0, "band_gap_eV": 0.0, "band_gap_with_spin_orbit_eV": 0.0, "magnetic_order": "ferromagnetic"}, "notes_on_the_results": {"notes": ["It is a half-metal in HSE06: the minority spin has a gap of 4.26 eV, with the Fermi level about 2.2 eV above the gap's lower edge.", "In r²SCAN it is a half-metal too.", "The remaining notes are on the crystal's structure and ground state.", "Spin–orbit coupling takes the ground state's density of states at the Fermi level from 0.63 to 0.95 per eV per atom. So large a change may come from a sharp peak, and is then unreliable."]}, "run_times": {"this_property": ["HSE06 single point with band energies, 2 runs (12 atoms, 162 k-points, bands at 12 k-points, spin-polarised): 7.1 to 9.0 min each on 16 vCPUs (Intel Xeon).", "PBEsol+U single point, 2 runs (12 atoms, 36 k-points, spin-polarised): 11 to 13 s each on 4 vCPUs (Intel Xeon).", "PBEsol+U search for the lowest filling of the orbitals (12 atoms, 36 k-points, spin-polarised, light settings): 16 s on 4 vCPUs (Intel Xeon).", "Together these used 4.3 vCPU-hours."]}}